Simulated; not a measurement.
{"formula": "K3Mn2SnCl9", "space_group": "P-3m1", "property": "orbital make-up of the electronic states", "method": {"name": "r²SCAN+U+rVV10 (U = 1.7 eV on Mn), with Löwdin's projections of the states", "program": "our DFT code", "known_error": "In our tests on eleven compounds of Cr to Ni, VASP's U, which acts on other orbitals than our DFT code's, gave the d states 1 to 9 points more of the valence edge, in one made the lowest empty state another band's, and moved the d states' centre up by up to 0.4 eV and the anion's p down by up to 0.6 in the five where those were compared, while another choice of orbitals often changes a share by 10 to 60% of itself."}, "notes": ["Our DFT code projects the states on free atoms' orbitals, made orthogonal by Löwdin's method, and our own script averages over energy, so counts and shares are approximate.", "A shell's centre is the mean energy of the middle 80% of its filled states, over all its element's atoms, and its marks are the means around their 10% and 90% points. Its count includes its share of the bonds, so a formally empty shell has one too.", "Energies are from the valence-band top, and states are counted down to −12 eV, or −17 for K 3p, Sn 5s, Sn 5p and Cl 3p. A shell may have gaps between its marks, so its centre is a mean and needn't be a level. Weight in a distant band can pull a mark far out, and the centre too.", "The U lowers the filled states of the shell that it acts on and raises the empty ones, so these figures depend on its size.", "The shares of the highest filled and the lowest empty state are means over any states that are degenerate with them. Those within 0.3 eV can differ, since a flatter band nearby can outweigh that state.", "The rest of the states lies in shells that aren't named, such as most elements' outer s, or in no orbital, as between the atoms. Most metals' empty p shells aren't projected on, so their neighbours' counts and shares take in part of that weight.", "These states are calculated without spin–orbit coupling, which would split Sn 5p.", "The remaining notes are on the crystal's structure and ground state.", "In our tests on five chlorides and bromides, the gap in r²SCAN with a U was up to 1.5 eV too narrow.", "With spin–orbit coupling a gap in r²SCAN+U+rVV10 is usually too narrow, so it needn't be nearer the real one than the gap without.", "r²SCAN+U+rVV10 can choose the wrong magnetic order, or give one to a crystal that really has none."], "caution": "The crystal's structure or ground state is in some doubt; see the notes after the results.", "structure": {"cell": {"a": 7.202, "c": 9.226}, "sites": [["K", "1a", 0, 0, 0], ["K", "2d", "1/3", "2/3", 0.2884], ["Mn", "2d", "1/3", "2/3", 0.8428], ["Sn", "1b", 0, 0, 0.5], ["Cl", "3e", 0.5, 0, 0], ["Cl", "6i", 0.1704, 0.8296, 0.6895]], "relaxed_in": "r²SCAN+U+rVV10 (U = 1.7 eV on Mn)", "starting_structure": "a calculated one from the Alexandria database"}, "values": {"filled_shells": {"K 3p": {"electrons_per_atom": 6.0, "centre_eV": -13.44, "lower_mark_eV": -13.5, "upper_mark_eV": -13.3}, "Mn 3d": {"electrons_per_atom": 5.2, "centre_eV": -3.48, "lower_mark_eV": -4.9, "upper_mark_eV": -1.5}, "Sn 5s": {"electrons_per_atom": 1.9, "centre_eV": -4.58, "lower_mark_eV": -8.5, "upper_mark_eV": -0.2}, "Sn 5p": {"electrons_per_atom": 1.4, "centre_eV": null, "lower_mark_eV": null, "upper_mark_eV": -2.3}, "Cl 3p": {"electrons_per_atom": 5.7, "centre_eV": -2.96, "lower_mark_eV": -4.8, "upper_mark_eV": -1.8}}, "shares_within_0.3_eV_of_the_valence_band_top_percent": {"Cl 3p": 53, "Sn 5s": 29, "Mn 3d": 14, "Sn 5p": 1, "the rest": 4}, "shares_within_0.3_eV_of_the_conduction_band_bottom_percent": {"Sn 5p": 42, "Mn 3d": 28, "Cl 3p": 6, "the rest": 24}, "shares_of_the_highest_filled_state_percent": {"Cl 3p": 55, "Sn 5s": 29, "Mn 3d": 12, "Sn 5p": 1, "the rest": 3}, "shares_of_the_lowest_empty_state_percent": {"Sn 5p": 37, "Mn 3d": 36, "Cl 3p": 4, "the rest": 23}}, "ground_state": {"method": "r²SCAN+U+rVV10", "program": "our DFT code", "energy_above_hull_meV_per_atom": 63, "magnetic_order": "antiferromagnetic"}, "notes_on_the_results": {"notes": ["Part of Sn 5p lies far down, among the s bands, which pull its lower mark down to −15.2 eV, and can pull its centre too, which comes out at −6.25 eV, so neither is given as a value.", "The highest energy at which K 3p holds most of the states is −13.28 eV, and the next band begins 5.95 eV above that.", "The remaining notes are on the crystal's structure and ground state.", "In rougher runs, whose k-points may differ, another magnetic order lies only 2.8 meV per Mn above the one that is given, and has a gap in r²SCAN+U+rVV10 that is about 0.3 eV narrower."]}, "run_times": {"this_property": ["Our DFT code, r²SCAN+U+rVV10 single point with density of states (15 atoms, 48 k-points, 486-point k-mesh for the density of states, spin-polarised): 2.6 min on 16 vCPUs (Intel Xeon)."]}}